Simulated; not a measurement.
{"series": "Mo(110) | about 10 Å of melt-quenched TaN | another conductor", "what_changes": "that conductor, and with it the match of the lattices", "about": "These values are gathered from the members' own records, and the series may have further members that aren't given here. A pair of members is compared in the methods that have both. The methods disagree on it if two put it in opposite orders, each by more than any stated margin, and it's otherwise too close to tell if one is within that margin. Signs are counted likewise. A percentage is null where the mean size is within the margin. Agreement between methods doesn't show that they're right.", "quantities": [{"quantity": "the specific resistance at 300 K, in fΩ m²", "methods_and_checks": ["Landauer transmission at zero bias between perfect leads, by plane-wave DFT, with every method on one structure. The value is 1/G − (1/G₁ + 1/G₂)/2, where G₁ and G₂ are the ballistic conductances of the two leads alone. Each quenched film is another random sample. In our first ten, a film's three samples spanned a median 19% in resistance, and 5% (but up to 42%) in rigid work. So a difference of that size between members may be chance, however well the methods agree on it. This method missed its lab check. On sharp joins of 27 pairs of elemental metals, the main method differed from the resistances measured in cold, mostly sputtered multilayers by a factor of 1.8 on average, with 16 too high, and several off by over threefold. A magnet counted by a quarter of the sum of its two spins' resistances. Without the 4 pairs that mix most in those samples the mean factor was 1.6. Where two pairs' measurements differ by over 75%, it ordered them rightly 83% of the time. Through a layer of h-BN it was many orders of magnitude under the one measurement, whose transferred sheet may not have been in clean contact. We found no usable measurement for a conducting liner, a residue or a compound's join."], "members": [{"member": "Cu(111)", "note": "11:14 cells of Mo:Cu, with their closest rows 4° apart and strains of up to 1.7%. The film is disordered, apart from any layering: in its most ordered slice of 16 heavy atoms, the strongest Bragg peak off the normal has 0.72 of a lattice's amplitude, against 0.69 for random places. Of its 32 N atoms, the lower lead bonds to 4 and the upper to 2. Other samples, in r²SCAN: 3.97 (0.31 J/m² higher) and 3.8 (0.42 J/m² higher).", "r²SCAN": 4.41, "PBEsol": 4.0, "LAK": 4.76}, {"member": "Mo(110)", "note": "The film is disordered, apart from any layering: in its most ordered slice of 16 heavy atoms, the strongest Bragg peak off the normal has 0.73 of a lattice's amplitude, against 0.70 for random places. Of its 35 N atoms, the lower lead bonds to 4 and the upper to 5. Other samples, in r²SCAN: 3.4 (0.09 J/m² higher) and 3.42 (0.11 J/m² higher).", "r²SCAN": 4.32, "PBEsol": 3.91, "LAK": 4.69}], "agreement": {"margin": 0.02, "all methods": {"on_each_member's_sign": {"agree": 2, "disagree": 0}, "on_each_pair's_order": {"agree": 1, "disagree": 0}}, "PBEsol against r²SCAN": {"on_each_member's_sign": {"agree": 2, "disagree": 0}, "on_each_pair's_order": {"agree": 1, "disagree": 0}, "mean_difference": -0.41, "mean_absolute_difference_as_percent_of_the_mean_size": 9.4, "mean_absolute_difference_in_changes_between_members_as_percent_of_their_mean_size": 0.0}, "LAK against r²SCAN": {"on_each_member's_sign": {"agree": 2, "disagree": 0}, "on_each_pair's_order": {"agree": 1, "disagree": 0}, "mean_difference": 0.36, "mean_absolute_difference_as_percent_of_the_mean_size": 8.2, "mean_absolute_difference_in_changes_between_members_as_percent_of_their_mean_size": 22.2}}}, {"quantity": "the least rigid work of separation that was found, in J/m²", "methods_and_checks": ["Plane-wave DFT, at 0 K, with the other methods as single points. Each quenched film is another random sample. In our first ten, a film's three samples spanned a median 19% in resistance, and 5% (but up to 42%) in rigid work. So a difference of that size between members may be chance, however well the methods agree on it. The stack is parted at the weakest rigid cut that was found, which may run through the film, along one of its faces or just inside a lead. The rigid work of separation leaves each half's atoms as they were. Works of adhesion missed our lab check, on 12 similar pairs, nearly all with Cu. Clean cells at 0 K differed from the measurements, most of which were made hot, by 99% of their size on average (10 too high)."], "members": [{"member": "Cu(111)", "note": "11:14 cells of Mo:Cu, with their closest rows 4° apart and strains of up to 1.7%. The film is disordered, apart from any layering: in its most ordered slice of 16 heavy atoms, the strongest Bragg peak off the normal has 0.72 of a lattice's amplitude, against 0.69 for random places. Of its 32 N atoms, the lower lead bonds to 4 and the upper to 2. The cut leaves the film whole, and tears 14 Cu from the upper lead (whose planes have 14). Other samples, in r²SCAN: 2.96 and 3.08.", "r²SCAN": 2.96, "PBEsol": 3.1, "RPBE": 2.06}, {"member": "Mo(110)", "note": "The film is disordered, apart from any layering: in its most ordered slice of 16 heavy atoms, the strongest Bragg peak off the normal has 0.73 of a lattice's amplitude, against 0.70 for random places. Of its 35 N atoms, the lower lead bonds to 4 and the upper to 5. The cut parts the whole film cleanly from the lower lead. Other samples, in r²SCAN: 5.31 and 4.89.", "r²SCAN": 4.64, "PBEsol": 4.86, "RPBE": 3.89}], "agreement": {"margin": 0.05, "all methods": {"on_each_member's_sign": {"agree": 2, "disagree": 0}, "on_each_pair's_order": {"agree": 1, "disagree": 0}}, "PBEsol against r²SCAN": {"on_each_member's_sign": {"agree": 2, "disagree": 0}, "on_each_pair's_order": {"agree": 1, "disagree": 0}, "mean_difference": 0.18, "mean_absolute_difference_as_percent_of_the_mean_size": 4.7, "mean_absolute_difference_in_changes_between_members_as_percent_of_their_mean_size": 4.8}, "RPBE against r²SCAN": {"on_each_member's_sign": {"agree": 2, "disagree": 0}, "on_each_pair's_order": {"agree": 1, "disagree": 0}, "mean_difference": -0.825, "mean_absolute_difference_as_percent_of_the_mean_size": 21.7, "mean_absolute_difference_in_changes_between_members_as_percent_of_their_mean_size": 8.9}}}]}